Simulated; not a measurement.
{"formula": "InV2Cl6", "space_group": "P-31m", "property": "magnetic ordering temperature, exchange couplings and magnons", "method": {"name": "r²SCAN linear response, with a classical Monte Carlo", "program": "The DFT code and UppASD 6.0.2"}, "notes": ["The spins are turned slightly, with all the electrons free to relax, and the energy is mapped on E = −Σ J e·e over pairs of unit vectors, so a positive J favours parallel spins.", "The response leaves out the U with which the crystal was relaxed.", "The Curie–Weiss temperature is much rougher than an ordering temperature, and can have the wrong sign where couplings compete.", "A coupling's neighbours are the number of such pairs that an atom of its first site has, on average.", "The remaining notes are on the crystal's structure and ground state.", "r²SCAN+U+rVV10 can choose the wrong magnetic order, or give one to a crystal that really has none."], "caution": "Some of these results are doubtful; see the notes after them.", "structure": {"cell": {"a": 6.381, "c": 5.977}, "sites": [["In", "1a", 0, 0, 0], ["V", "2d", "1/3", "2/3", 0.5], ["Cl", "6k", 0.3654, 0, 0.2658]], "relaxed_in": "r²SCAN+U+rVV10 (U = 1 eV on V)", "starting_structure": "a calculated one from the Alexandria database"}, "values": {"curie_temperature_K": 178, "mean_field_temperature_K": 206, "curie_weiss_temperature_K": 206, "model_keeps_the_order": true, "magnon_bandwidth_meV": 54, "spin_wave_stiffness_meV_Å2": 310, "exchange_stiffness_pJ_per_m": 3.0, "mean_spins_with_what_they_induce_μB": {"V": 2.51}, "chief_couplings": [{"pair": "V–V", "distance_Å": 3.68, "neighbours": 3, "J_meV": 6.34}, {"pair": "V–V", "distance_Å": 5.98, "neighbours": 2, "J_meV": 1.94}, {"pair": "V–V", "distance_Å": 6.38, "neighbours": 6, "J_meV": 1.29}, {"pair": "V–V", "distance_Å": 7.02, "neighbours": 6, "J_meV": 1.29}, {"pair": "V–V", "distance_Å": 7.37, "neighbours": 3, "J_meV": 0.94}, {"pair": "V–V", "distance_Å": 8.74, "neighbours": 6, "J_meV": 0.67}, {"pair": "V–V", "distance_Å": 8.74, "neighbours": 6, "J_meV": 0.47}]}, "ground_state": {"method": "r²SCAN+U+rVV10", "program": "dft", "energy_above_hull_meV_per_atom": 81, "magnetic_order": "ferromagnetic"}, "notes_on_the_results": {"notes": ["An oxide or a halide without a gap is often a false metal, whose couplings can be far from the real crystal's.", "In this calculation it is a metal. The moment on In (0.24 μB) counts as induced, and not as a spin. Induced moments are by Hirshfeld's partitioning.", "All of one atom's couplings add up to: V +53.2 meV. The model fades them out between 12 and 24 Å, and each sum is of the faded ones, though the chief couplings are given whole.", "In the model this order is stable against every small turn, so no spiral, canting or other order lies lower.", "The magnons are from linear spin-wave theory without anisotropy. Their stiffness is the geometric mean of three principal values that run from 280 to 380 meV Å². The higher magnons would be broadened by the electrons' spin flips.", "The response is on a k-mesh of 576 points, with a smearing of 0.1 eV.", "A metal's distant couplings converge slowly. In our test on 142 metals of up to 16 atoms, by the force theorem, a k-mesh 1.5 times as fine, with the couplings faded out by 36 Å, changed the mean-field temperature by a median 1%. It changed those stiffnesses and magnon speeds that we would give as values by a median 3%, and one in ten by over 14%, and it reversed the order's stability against small turns in 9 of the metals.", "The remaining notes are on the crystal's structure and ground state.", "The crystal comes out as a metal with its U, which suits insulators: a U favours moments, and an order of charges or orbitals that would open a gap can be missed."]}, "run_times": {"this_property": ["r²SCAN single point (9 atoms, 72 k-points, spin-polarised, light settings): 47 s on 4 vCPUs (Intel Xeon).", "r²SCAN single point with exchange couplings (9 atoms, 576 k-points, spin-polarised): 19 min on 8 vCPUs (Intel Xeon).", "UppASD, classical Heisenberg Monte Carlo temperature scan with the model's ground state and spin waves (2 spins and 548 couplings per cell, supercells of some thousands of spins): 3.5 min on 2 vCPUs (AMD EPYC).", "Together these used 2.7 vCPU-hours."]}}